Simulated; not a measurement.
{"formula": "Hf3Ga3Al", "space_group": "Cmcm", "property": "electric field gradients and quadrupole couplings", "method": {"name": "r²SCAN", "program": "dft", "known_error": "In our tests on 74 crystals, 83 quadrupole couplings of various elements lay typically 10% from the measured ones, and within 25% four times in five, though small ones can be far off."}, "notes": ["The gradients are for atoms at rest. Vzz is the tensor's principal value of largest size. A coupling is the size of eQVzz/h, for the isotope's tabulated quadrupole moment Q (Stone, IAEA, INDC(NDS)-0833, 2021). A site's number counts its element's sites in the structure's order.", "Spin–orbit coupling is left out, which can move the gradients at and beside Hf. In our tests it moved some heavy elements' by next to nothing, and Bi's in Bi₂Se₃ by over half."], "caution": "Some of these results are doubtful; see the notes after them.", "values": {"sites": {"Hf1": {"Vzz_1e21_V_per_m2": -14.5, "asymmetry": 0.25, "isotope": "177Hf", "quadrupole_coupling_size_MHz": 1179, "highest_NQR_line_MHz": 251}, "Hf2": {"Vzz_1e21_V_per_m2": -5.66, "asymmetry": 0.71, "isotope": "177Hf", "quadrupole_coupling_size_MHz": 461, "highest_NQR_line_MHz": 93.5}, "Ga1": {"Vzz_1e21_V_per_m2": 2.36, "asymmetry": 0.79, "isotope": "69Ga", "quadrupole_coupling_size_MHz": 9.74, "highest_NQR_line_MHz": 5.35}, "Ga2": {"Vzz_1e21_V_per_m2": 4.9, "asymmetry": 0.85, "isotope": "69Ga", "quadrupole_coupling_size_MHz": 20.3, "highest_NQR_line_MHz": 11.3}, "Al": {"Vzz_1e21_V_per_m2": -0.86, "asymmetry": 0.89, "Vzz_axis": "at 88° to its shortest bond (to Ga)", "isotope": "27Al", "quadrupole_coupling_size_MHz": 3.05, "highest_NQR_line_MHz": 0.821}}}, "structure": {"cell": {"a": 3.889, "b": 9.935, "c": 13}, "sites": [["Hf", "4c", 0, 0.0152, 0.25], ["Hf", "8f", 0, 0.299, 0.1001], ["Ga", "4c", 0, 0.7447, 0.25], ["Ga", "8f", 0, 0.4101, 0.6038], ["Al", "4a", 0, 0, 0]], "relaxed_in": "r²SCAN", "starting_structure": "a calculated one from the Alexandria database"}, "ground_state": {"method": "r²SCAN", "program": "dft", "energy_above_hull_meV_per_atom": 22, "magnetic_order": "none"}, "notes_on_the_results": {"notes": ["By Löwdin's projections, Al's p orbital along the axis of Vzz holds 0.87 electrons, and the two across it 0.69 each on average. These counts move charge from anions to cations, so they compare only between sites with like neighbours, and to about 0.03 electron. In our tests an imbalance of under 0.2 electron followed the gradient poorly.", "At Hf1, Hf2, Ga1 and Ga2, a coarser mesh of k-points may change the gradient by up to a quarter, or by 0.04 × 10²¹ V/m² where it is small.", "Where the asymmetry is near 1, Vzz's sign and axis say little."]}, "run_times": {"this_property": ["r²SCAN single point with electric field gradients, 2 runs (14 atoms): 21 s (864 k-points) and 27 s (450 k-points) on 16 vCPUs.", "r²SCAN single point (14 atoms, 450 k-points): 32 s on 16 vCPUs (Intel Xeon).", "Together these used 21 vCPU-minutes."]}}